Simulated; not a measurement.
{"formula": "LiNbO3", "space_group": "R-3", "property": "point defect", "of": {"defect": "interstitial H"}, "method": {"name": "r²SCAN supercell at one k-point, searched from several starting structures in PBEsol, corrected for its size, and set against HSE06's band edges", "program": "VASP 6.6.1, with our DFT code for the band edges and the permittivity, and pydefect 0.10.1 for the correction", "known_error": "Hydrogen's levels were 0.07 eV from measured ones on average in eight semiconductors, though in wide gaps it came out deep where a shallow state is also seen; formation energies were 0.5 eV off for Schottky and Frenkel pairs, nearly all in halides, and a like calculation of neutral oxygen vacancies was 0.8 eV off."}, "notes": ["Charges from +1 to −3 were calculated, in a supercell of 80 atoms whose images lie 10.4 Å apart. There, at one mean-value k-point, away from Γ, VASP relaxed 16 defect structures with PBEsol, and then, with r²SCAN, the best at each charge that the defect held. A relaxation stops, often at its first step in the second functional, once it is predicted to gain under 4 meV more in the first or 8 meV in the second, and that gain is counted. One that runs out of steps may have up to 50 meV left. The size correction (after Kumagai and Oba) uses a static permittivity of 11 to 27 by axis.", "Only its likeliest places were calculated, so a lower one may have been missed. Only the nearest neighbours are listed, so longer bonds may be left out. In such a compound of Nb, HSE06's gap may be too wide as well as too narrow, and the levels' depths err with it. The edges' error also passes into the formation energies of charged states, and of those with a shallow or localised carrier.", "The remaining notes are on the crystal's structure and ground state.", "A real form can lie above another if it is made at high pressure or temperature. DFT can also misrank two forms, as r²SCAN puts rutile above anatase, and hcp Co above bcc.", "In a wide-gap oxide of Ti, V, Nb, Ta, Mo or W, the gap in r²SCAN is typically 0 to 15% below the measured edge of absorption, by our tests."], "caution": "Some of these results are doubtful; see the notes after them.", "structure": {"cell": {"a": 5.209, "c": 14.218}, "sites": [["Li", "6c", 0, 0, 0.1432], ["Nb", "6c", 0, 0, 0.3562], ["O", "18f", 0.0289, 0.3173, 0.2556]], "relaxed_in": "r²SCAN", "starting_structure": "a measured one from the Crystallography Open Database"}, "values": {"host_band_gap_eV": 5.5, "stable_charges": [1, -1], "further_charges_may_be_stable": true, "transition_levels": [{"charges": "+1/-1", "above_valence_band_eV": 4.07, "below_conduction_band_eV": 1.42}], "formation_energy_with_fermi_level_at_valence_band_top_eV": {"+1": -2.59, "-1": 5.56}, "formation_energy_with_fermi_level_in_mid_gap_eV": 0.16, "growth_for_these_energies": {"favours_the_defect": "most", "chemical_potentials_from_elements_at_0_K_eV": {"H": -0.71}, "in_equilibrium_with": ["H₂ gas at 1000 K and 1 bar"]}}, "ground_state": {"method": "r²SCAN", "program": "our DFT code", "energy_above_hull_meV_per_atom": 31, "magnetic_order": "none"}, "notes_on_the_results": {"notes": ["Aligned by the mean electrostatic potential, HSE06's valence-band top lies 0.72 eV below r²SCAN's, and its conduction-band bottom 0.42 eV above r²SCAN's, whose gap is 4.36 eV with the supercell's settings. Unless it is said below, a deep level stays put while those edges move, so its depth changes by that edge's shift.", "The level (+1/−1) takes more than one electron at once, but there the charge 0 lies 0.04 eV higher with its electron self-trapped (and its self-interaction taken out), so near that a negative U isn't shown.", "At a charge of +1, it has 1 O at 1.00 Å. At a charge of −1, it has 2 Nb at 1.84 Å and 3 O at 2.24 Å.", "The following capture's numbers are only for information, and aren't settled, since one of its two states is never stable. At a charge of 0 the defect can capture a hole from the valence-band top, which frees 4.11 eV. The atoms then move, by 2.2 amu^½ Å in mass-weighted distance, and give 1.20 eV to phonons, so the emission peaks at 2.91 eV. Of that relaxation, 0.39 eV is the correction for the cell's size, mostly for the ions' polarisation beyond it. The motion and its forces are only those within the cell. By the forces that set off that motion, the phonons' mean energy is 67 meV, and so the Huang–Rhys factor is 18. That makes the band 0.67 eV wide at half its height in the cold, and 0.72 eV at 300 K. The two states' parabolas cross 1.8 eV up, which is the classical barrier to capture without light. Any error in HSE06's gap passes into these energies. This capture is at the level (+1/0), 4.11 eV above the valence-band top and 1.38 eV below the conduction-band bottom. That isn't among the levels above, since the state at a charge of 0 misses being stable by 0.04 eV where it comes nearest. In that state the electron traps itself. It is shared by two Nb, which close from 3.02 to 2.82 Å and hold 51% and 23% of its orbital.", "These further numbers aren't settled. A state at a charge of −2 isn't counted, since this method can't put a further, loosely held electron on the same footing as the trapped first one. If it is counted, then by r²SCAN's own states, at +1, 0, −1, −2 and −3, without the trapped one, (−1/−2) lies 0.14 eV below the conduction-band bottom. A carrier in a wide orbital is counted from its band edge there, and moves with it from r²SCAN to HSE06. The energy of so spread an electron depends on the cell. At its one k-point, the perfect crystal's lowest empty level lies 0.00 eV above the conduction-band bottom.", "With the Fermi level at the valence-band top, the formation energy is 1.53 eV at a charge of 0. By these runs that charge is never stable.", "H₂ is taken as no richer than at 1000 K and 1 bar, and all else is at 0 K. Steam and hydrogen's other gaseous compounds are counted only as solids at 0 K, so in a crystal that hydrogen reduces easily the true formation energy is higher. With the Fermi level less than 2.59 eV above the valence-band top its energy is below zero, so it would form until it had pushed the Fermi level back.", "The remaining notes are on the crystal's structure and ground state.", "The crystal lies 31 meV per atom above another structure of this formula, a measured one (COD 2101175) in space group R3c."]}, "run_times": {"this_property": ["Our DFT code, r²SCAN single point (10 atoms, 98 k-points): 4 s on 4 vCPUs (AMD EPYC).", "Our DFT code, HSE06 single point with band energies (10 atoms, 4×4×4 k-mesh, bands at 3 k-points): 20 s on 16 vCPUs (AMD EPYC).", "Our DFT code, r²SCAN single point with band energies (10 atoms, 196 k-points, bands at 4 k-points): 6 s on 4 vCPUs (AMD EPYC).", "Our DFT code, r²SCAN DFPT Γ-point phonons, permittivity and Born charges with their ground state (10 atoms, 98 k-points, further k-points of its own for the field's response): 13 s on 16 vCPUs (AMD EPYC).", "pydefect, finite-size charge corrections, 24 runs: 2 to 3 s each on 4 vCPUs, summing to 60 s.", "Its runs, timed or not, include those on the perfect crystal, and any on an element, but not those behind its hull of competing phases."]}}